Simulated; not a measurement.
{"formula": "InBr2", "space_group": "Pnna", "property": "band gap", "method": {"name": "HSE06, without phonons or spin–orbit coupling, but for the values that name the coupling", "program": "dft", "known_error": "In our tests on 31 oxides and halides of Zn, Cd, Ga, In, Ge, Sn or Sb, HSE06's gap was nearly always narrower than the measured one, by 0.55 eV on average."}, "structure": {"cell": {"a": 7.909, "b": 10.144, "c": 10.335}, "sites": [["In", "4c", 0.25, 0, 0.1809], ["In", "4d", 0.6742, 0.25, 0.25], ["Br", "8e", 0.0031, 0.5498, 0.8218], ["Br", "8e", 0.1528, 0.6919, 0.4556]], "relaxed_in": "r²SCAN+rVV10", "starting_structure": "a calculated one from the Materials Project"}, "values": {"band_gap_eV": 2.8, "gap_type": "direct", "valence_top_at": "Γ", "conduction_bottom_at": "Γ", "least_direct_gap_eV": 2.8, "band_gap_with_spin_orbit_eV": 2.8}, "ground_state": {"method": "r²SCAN+rVV10", "program": "dft", "energy_above_hull_meV_per_atom": 29, "band_gap_eV": 2.26, "magnetic_order": "none"}, "notes_on_the_results": {"notes": ["Spin–orbit coupling doesn't change the gap in r²SCAN on this structure, and so is taken not to change HSE06's."]}, "run_times": {"this_property": ["HSE06 single point with band energies (24 atoms, 12 k-points, bands at 7 k-points): 46 s on 32 vCPUs (AMD EPYC).", "r²SCAN single point (24 atoms, 3×3×3 k-mesh): 24 s on 4 vCPUs (AMD EPYC).", "r²SCAN single point (24 atoms, 54 k-points): 11 s on 16 vCPUs (AMD EPYC).", "r²SCAN single point with band energies, 2 runs (24 atoms, 3×3×3 k-mesh): 9 s (bands at 4 k-points) and 22 s (bands at 47 k-points) on 16 vCPUs (AMD EPYC).", "r²SCAN+SOC single point with band energies (24 atoms, 3×3×3 k-mesh, with a search for the band edges over many further k-points): 34 s on 16 vCPUs (AMD EPYC).", "Together these used 46 vCPU-minutes.", "Of these, the runs added for a study of the band edges with spin–orbit coupling (methods run: r²SCAN, r²SCAN+SOC) used 22 vCPU-minutes.", "A calculation may also rest on runs that weren't added for it."]}}